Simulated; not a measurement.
{"formula": "CuAsSe", "space_group": "Pnma", "property": "plasma frequency and Fermi velocity", "method": {"name": "r²SCAN", "program": "The DFT code and BoltzTraP2 26.3.1", "known_error": "In our tests on 28 metals, its plasma frequencies missed the measured ones by 13% in the median and were mostly too high, most of all in the magnets Fe and FeSn, at 1.7 and 2.6 times the measured."}, "notes": ["BoltzTraP2 interpolated the bands from 2448 irreducible k-points. The sums over the Fermi surface are at 300 K, without spin–orbit coupling. The plasma frequency is Drude's, unscreened. All electrons are taken to have one mean free path λ, which isn't calculated. Correlations that make electrons heavier are left out.", "The remaining notes are on the crystal's structure and ground state.", "r²SCAN puts Cu's and Ag's filled d levels too high, so such a compound's gap is typically 0.6 to 1.1 eV too narrow, and can close."], "caution": "Some of these results are doubtful; see the notes after them.", "structure": {"cell": {"a": 11.752, "b": 3.922, "c": 5.579}, "sites": [["Cu", "4c", 0.1681, 0.25, 0.0874], ["As", "4c", 0.0154, 0.25, 0.3589], ["Se", "4c", 0.3328, 0.25, 0.3414]], "relaxed_in": "r²SCAN", "starting_structure": "a calculated one from the Materials Project"}, "values": {"plasma_frequency_eV": 1.01, "rms_fermi_velocity_1e5_m_per_s": 3.09, "resistivity_times_mean_free_path_1e-16_ohm_m2": 161, "lowest_plasma_frequency_eV": 0.63, "highest_plasma_frequency_eV": 1.39, "resistivity_times_mean_free_path_along_best_axis_1e-16_ohm_m2": 93.3, "resistivity_times_mean_free_path_along_worst_axis_1e-16_ohm_m2": 361}, "ground_state": {"method": "r²SCAN", "program": "dft", "energy_above_hull_meV_per_atom": 0, "magnetic_order": "none"}, "notes_on_the_results": {"notes": ["The plasma frequency is 1.39 eV along b, 0.84 along c and 0.63 along a, with a root mean square of 1.01. On their own k-mesh, these sums have 0.087 states per eV and atom at the Fermi level.", "The resistivity times λ is 93.3 × 10⁻¹⁶ Ω m² along b, 193 along c and 361 along a, with a harmonic mean of 161.", "In this method it has few carriers, whose number rests on a slight overlap of the bands, so these figures are only rough."]}, "run_times": {"this_property": ["r²SCAN single point with band energies, 11 runs (12 atoms, 180 k-points): from 14 s (bands at 64 k-points) to 48 s (bands at 816 k-points) on 16 vCPUs (AMD EPYC), summing to 5.4 min.", "BoltzTraP2, band interpolation and Boltzmann transport, 5 runs (12 atoms, 6 bands): from 2 s (64 irreducible k-points) to 42 s (2,448 irreducible k-points) on 4 vCPUs (AMD EPYC), summing to 56 s.", "Together these used 91 vCPU-minutes."]}}